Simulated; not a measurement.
{"formula": "Mg6ZnIn2", "space_group": "P-62m", "property": "optical response and colour of a metal", "method": {"name": "r²SCAN", "program": "dft", "known_error": "In our tests on 21 metals, its reflectance near 633 nm missed the measured one by 4 percentage points in the median, but by 19 to 28 in copper, TiN and AuAl₂, and in an earlier test by 38 in VN."}, "notes": ["The spectrum is that of independent particles, without local fields or spin–orbit coupling. The free electrons' damping isn't calculated, but taken as 0.1 eV. The transitions between bands are smeared by 0.1 eV, and their lifetimes, which would smooth peaks and dips, are left out.", "A reflectance is a flat surface's at normal incidence, and the colour is that of its mirror reflection in daylight. They and ε are means over polarisations. The film is free-standing and has that mean ε, and the sunlight is AM1.5G. The sphere is far smaller than the wavelength, and a value for a range is a mean over photon energy.", "The lowest plasmon is taken as the first energy at which ε₁ rises through zero with an ε₂ under 2, or under 5 if that zero is sharp. The strongest peak of energy loss can lie far higher. Over 8 eV ε₁ often grazes zero, so the plasmon can be many eV wide, and another zero could have counted. Its energy hasn't been tested against measurement."], "structure": {"cell": {"a": 8.07, "c": 3.419}, "sites": [["Mg", "3f", 0.3675, 0, 0], ["Mg", "3g", 0.7333, 0, 0.5], ["Zn", "1a", 0, 0, 0], ["In", "2d", "1/3", "2/3", 0.5]], "relaxed_in": "r²SCAN", "starting_structure": "a calculated one from the Alexandria database"}, "values": {"unscreened_plasma_energy_of_free_electrons_eV": 5.96, "least_unscreened_plasma_energy_over_polarisations_eV": 5.04, "polarisation_of_plasmon_and_onset": "along c", "lowest_plasmon_eV": 11.44, "interband_onset_eV": null, "reflectance_percent": {"450 nm": 82, "550 nm": 80, "633 nm": 80, "650 nm": 80}, "permittivity_at_633_nm": {"ε1": -31, "ε2": 30}, "interband_ε2": {"0.5 eV": 53, "0.75 eV": 48, "1 eV": 49, "1.25 eV": 46, "1.5 eV": 68, "2 eV": 28, "3 eV": 7.8, "5 eV": 1.3}, "plasmonic_quality_−ε1/ε2_at_633_nm": 1.0, "colour_CIELAB": {"L*": 92, "a*": 0, "b*": -1, "C*": 1}, "sunlight_absorbed_by_an_opaque_piece_percent": 22, "daylight_through_a_10_nm_film_percent": 13, "width_of_hyperbolic_range_eV": 0.0, "absorption_of_a_small_sphere_in_water_um2_per_um3": {"400 to 700 nm": 6.6, "700 to 1350 nm": 2.0}, "mean_interband_ε2_from_800_to_2500_nm": 52}, "ground_state": {"method": "r²SCAN", "program": "dft", "energy_above_hull_meV_per_atom": 7, "magnetic_order": "none"}, "notes_on_the_results": {"notes": ["The free electrons' plasma energy is 5.96 eV (5.0 across c and 7.5 along c). The plasmon is given for light polarised along c, where the crystal conducts best. With the transitions between bands, the lowest plasmon lies at 11.44 eV, where that polarisation's ε₁ rises through zero and ε₂, with the free electrons' part, is 0.14.", "Up to 8 eV, the mean ε₂ of the transitions between bands has a local peak of 73 at 1.4 eV. For light polarised along c, the ε₂ of the transitions between bands is already over 1 at 0.3 eV, the lowest energy that is looked at, so no onset is given. A clear window, in which it stays under 1 just above the plasmon, is looked for only where the plasmon lies under 5 eV.", "At 633 nm, depending on the polarisation, it reflects 79% across c and 82% along c, a contrast of 3 points.", "The absorption of a small sphere of it in water has no strong, clear peak between 0.5 and 5 eV, but rises to 139 μm² per μm³ by 5 eV. The sphere's plasmon needs ε₁ near −3.5 and a small ε₂.", "From 0.77 eV to 1.44 eV, ε₁ is negative for one polarisation and positive for another. But to count as hyperbolic it has to be larger in size than ε₂ in both, and no such range is 0.05 eV wide. Within that stretch it comes nearest at 1.24 eV, where ε is 32 + 46i across c and −50 + 45i along c."]}, "run_times": {"this_property": ["r²SCAN single point with independent-particle optics (9 atoms, 468 k-points, 106 bands, k·p interpolation between the k-points): 85 s on 4 vCPUs (AMD EPYC)."]}}